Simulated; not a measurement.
{"formula": "HgInUBr6", "space_group": "P-31c", "property": "magnetic ordering temperature, exchange couplings and magnons", "method": {"name": "r²SCAN+U (U = 1 eV on uranium) fit to collinear orders' energies, with a classical Monte Carlo", "program": "The DFT code and UppASD 6.0.2", "known_error": "Our tests had too few crystals with such spins to give its error."}, "notes": ["These values belong to the calculated collinear order, which may well not be the real one, and another order would have others.", "The couplings are from the energies of collinear orders, with the relaxed crystal held. 9 runs were made, in cells of up to 36 atoms. The k-meshes have 16 to 48 points.", "The Curie–Weiss temperature is much rougher than an ordering temperature, and can have the wrong sign where couplings compete.", "With the same couplings, quantum spins S would have mean-field and Curie–Weiss temperatures (S + 1)/S times as large as these classical ones.", "With a U the couplings and magnons may still be too strong. Classical spins order too low, which can hide that in the temperature.", "The remaining notes are on the crystal's structure and ground state.", "The ground state's moments on uranium are the spins alone, without the orbital moments that spin–orbit coupling brings. The real moments on uranium, and their order, may be quite different, or they may vanish.", "In our tests on UO₂, CeO₂ and CeF₃, the gap in r²SCAN+U was about 1 to 3 eV too narrow (against the measured gaps in Chen and Kaltsoyannis, J. Phys. Chem. C 126, 11426, 2022; Lukens et al., Chemical Science, 2023; and Itoh et al., Journal of Luminescence, 2009).", "r²SCAN+U can choose the wrong magnetic order, or give one to a crystal that really has none."], "caution": "Some of these results are doubtful; see the notes after them.", "values": {"neel_temperature_K": null}, "structure": {"cell": {"a": 8.022, "c": 13.757}, "sites": [["Hg", "2b", 0, 0, 0], ["In", "2c", "1/3", "2/3", 0.25], ["U", "2d", "2/3", "1/3", 0.25], ["Br", "12i", 0.0494, 0.3974, 0.6372]], "relaxed_in": "r²SCAN+U (U = 1 eV on uranium)", "starting_structure": "a calculated one from the Alexandria database"}, "ground_state": {"method": "r²SCAN+U", "program": "dft", "energy_above_hull_meV_per_atom": 195, "magnetic_order": "antiferromagnetic"}, "notes_on_the_results": {"notes": ["The fit is too poor for any of the figures below to be given as a value. Such a misfit comes from couplings of more than two spins, from orbitals that are filled differently in different orders, or from longer couplings than could be fitted.", "They are fitted to E = −Σ J e·e over pairs of unit vectors, so a positive J favours parallel spins. There are 2 couplings, out to 8.3 Å, which take in those of longer bonds. Of the couplings, 1 is too small to tell from none, and taken as none. The fit misses the energies by 0.65 meV per spin, where those energies span 4.2 meV per spin. The spins are U 1.0 μB, as their shares of the net moment when all are parallel. Spin–orbit coupling is left out, and the functional describes the f moments of U badly, so what follows may be far from the truth.", "The chief couplings in meV, each with the first atom's number of such neighbours and how their spins lie: U–U −0.75 (6 at 8.02 Å, 67% opposed).", "All of one atom's couplings add up to: U +1.50 meV. In such a sum each counts as positive where it favours this order. In the model, parallel spins lie 3.0 meV per spin above this order, with the structure held.", "Cooled in UppASD, the model ends in a spiral or canted state, 0.38 meV per spin below this order. That gain is 33.3% of the cooled state's energy. In that state the U–U pairs at 8.02 Å that are parallel in this order have a mean cosine of −0.50, and the U–U pairs at 8.02 Å that are opposed in this order have a mean cosine of −0.50. The gain is under twice what the fit misses its own energies by, so it doesn't show which state is really lower.", "In a classical Monte Carlo (UppASD) the cooled state orders at 2.7 K, against 8.7 K in mean field. That state isn't the collinear order that was calculated. In one direction its order has next to no stiffness, since its layers or chains are hardly coupled or since couplings cancel, and a lone layer or chain of such spins never quite orders. So the Monte Carlo's figure is only an estimate: the temperature at which the order spreads across the finite sample that was simulated, or across one of its layers. Whether and where the real crystal orders would depend on its anisotropy and on quantum fluctuations, which are left out. The Curie–Weiss temperature is −17 K for these classical spins.", "The remaining notes are on the crystal's structure and ground state.", "The ground state's band edges weren't searched for again with spin–orbit coupling, so its gap with that may be too wide."]}, "run_times": {"this_property": ["r²SCAN+U single point, 9 runs (spin-polarised): from 55 s (18 atoms, 48 k-points) to 3.6 min (36 atoms, 32 k-points) on 16 vCPUs (Intel Xeon), summing to 20 min.", "UppASD, classical Heisenberg Monte Carlo temperature scan with the model's ground state (4 spins and 12 couplings per cell, supercells of some thousands of spins): 89 s on 16 vCPUs (AMD EPYC).", "Together these used 5.6 vCPU-hours."]}}